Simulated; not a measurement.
{"formula": "RbKTl2I4", "space_group": "P2/m", "property": "relaxed structure and formation energy", "method": {"name": "r²SCAN+rVV10", "program": "our DFT code"}, "notes": ["A learned potential took the relaxation's first steps, and DFT finished it. No distortion of lower symmetry was looked for, except any that an order of spins or orbitals brings, so the crystal may be unstable against one.", "The values with spin–orbit coupling rest on a further run, with no atom moved. All the others leave it out. In our tests on six compounds, our DFT code and VASP differed by 0.01 eV per atom on average in the coupling's effect on the formation energy.", "The hull is built from a list of measured and predicted phases of these elements, in the same method. Most of those were relaxed by a learned potential and then loosely by DFT, which in a few left the potential's cell as it was.", "Without spin–orbit coupling, which lowers free atoms of Tl, Pb, Bi and Po, the cohesive energy is too high.", "A label such as Tl1 counts that element's sites, in the structure's order.", "The formation energy is relative to bcc Rb, bcc K, hcp Tl and solid I₂.", "Our list of phases has no other structure of this formula, so none was compared.", "Without spin–orbit coupling, the gap in r²SCAN+rVV10 of a halide of Tl or Pb is typically about 10% too narrow.", "With spin–orbit coupling a gap in r²SCAN+rVV10 is usually too narrow, so it needn't be nearer the real one than the gap without."], "structure": {"cell": {"a": 8.641, "b": 4.984, "c": 8.68, "beta": 109.34}, "sites": [["Rb", "1a", 0, 0, 0], ["K", "1e", 0.5, 0.5, 0], ["Tl", "1f", 0, 0.5, 0.5], ["Tl", "1g", 0.5, 0, 0.5], ["I", "2m", 0.254, 0, 0.7468], ["I", "2n", 0.2575, 0.5, 0.257]], "relaxed_in": "r²SCAN+rVV10", "before_relaxation": {"source": "a calculated one from the Alexandria database", "space_group": "P2/m", "cell": {"a": 8.832, "b": 5.1, "c": 8.84, "beta": 109.45}, "sites": [["Rb", "1a", 0, 0, 0], ["K", "1e", 0.5, 0.5, 0], ["Tl", "1f", 0, 0.5, 0.5], ["Tl", "1g", 0.5, 0, 0.5], ["I", "2m", 0.2544, 0, 0.7461], ["I", "2n", 0.2586, 0.5, 0.2575]]}}, "values": {"formation_energy_eV_per_atom": -1.194, "energy_above_hull_meV_per_atom": 18, "cohesive_energy_eV_per_atom": 2.73, "band_gap_eV": 3.35, "gap_is_direct": true, "least_direct_gap_eV": 3.35, "density_g_per_cm3": 4.9, "volume_Å3_per_atom": 44.09, "magnetic_order": "none", "formation_energy_with_spin_orbit_eV_per_atom": -1.144, "band_gap_with_spin_orbit_eV": 2.97, "least_direct_gap_with_spin_orbit_eV": 2.97, "dimensions_of_bonding": 3, "is_polar": false, "nearest_neighbours_Å": {"Tl–I": 3.48, "K–I": 3.53, "Rb–I": 3.58}, "neighbours": {"Rb": "6 I at 3.58 Å [RbI₆ octahedron]", "K": "6 I at 3.53 Å [KI₆ octahedron]", "Tl1": "6 I at 3.54 Å [TlI₆ octahedron]", "Tl2": "6 I at 3.48 Å [TlI₆ octahedron]", "I1": "3 Tl (1 at 3.48 and 2 at 3.54 Å), 2 K at 3.53 Å and 1 Rb at 3.58 Å", "I2": "3 Tl (2 at 3.48 and 1 at 3.54 Å), 1 K at 3.53 Å and 2 Rb at 3.58 Å"}, "lowest_mixture_of_other_formulas": [{"formula": "TlI", "space_group": "Cmcm", "share_of_atoms": 0.5, "formation_energy_eV_per_atom": -0.724, "structure_is_from": "the Materials Project"}, {"formula": "KI", "space_group": "Fm-3m", "share_of_atoms": 0.25, "formation_energy_eV_per_atom": -1.693, "structure_is_from": "the Materials Project"}, {"formula": "RbI", "space_group": "Fm-3m", "share_of_atoms": 0.25, "formation_energy_eV_per_atom": -1.71, "structure_is_from": "the Materials Project"}], "energy_above_that_mixture_meV_per_atom": 18}, "notes_on_the_results": {"notes": ["Through its 6 I, each Tl shares edges with 6 Tl. That count leaves out Rb and K.", "No moments survive from a start with parallel spins.", "The band gap is direct, at the zone-boundary point k = (0, 0, 0.5). Here k is in the reciprocal axes of the conventional cell."], "on_the_method": {"known_error": "On compounds with a large volume per atom in our tests, it missed measured formation enthalpies by 0.06 eV per atom and volumes by 1.7% on average. Its competing phases and elements may have used any of our builds. Put on one zero, their energies agreed within 0.13 meV per atom in nine of ten, but about one magnetic run in fifty ended in another state."}}, "run_times": {"relaxation_and_ground_state": ["The learned potential PET-MAD, first guess at the structure, which DFT may not use (8 atoms): 13 s on 4 vCPUs (AMD EPYC).", "Our DFT code, r²SCAN+rVV10 single point, 2 runs (8 atoms): 11 s (16 k-points) and 23 s (32 k-points, spin-polarised) on 4 vCPUs (Intel Xeon).", "Our DFT code, r²SCAN+rVV10 relaxation, 2 runs (8 atoms): 9 s (120 k-points, 2 steps) and 10 s (32 k-points, 6 steps) on 16 vCPUs (Intel Xeon).", "Our DFT code, r²SCAN+rVV10 single point with band energies (8 atoms, 32 k-points, bands at 69 k-points): 9 s on 16 vCPUs (Intel Xeon).", "Our DFT code, r²SCAN+rVV10 single point with band energies (8 atoms, 32 k-points, bands at 17 k-points): 16 s on 4 vCPUs (Intel Xeon).", "Our DFT code, r²SCAN+rVV10+SOC single point with band energies, 2 runs (8 atoms, 16 k-points): 9 s (bands at 12 k-points) and 11 s (with a search for the band edges over many further k-points) on 16 vCPUs (Intel Xeon).", "Together these used 17 vCPU-minutes."]}}